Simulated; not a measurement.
{"formula": "Ti2Ga", "space_group": "P6_3/mmc", "property": "relaxed structure and ground state", "method": {"name": "PBE", "program": "dft", "in_general": "The crystal is relaxed with density functional theory in a plane-wave PAW code, using PBE, a GGA functional, with spin. DFT starts from a learned potential's guess (PET-MAD or PET-OMat) where that lies near the starting structure, and from the starting structure too where the guess goes far. A few collinear magnetic orders are tried wherever a moment survives, and the relaxation keeps the starting symmetry unless such an order lowers it. All this is at 0 K, for perfectly ordered crystals, without zero-point energy, spin–orbit coupling, a Hubbard U or long-range dispersion forces."}, "structure": {"cell": {"a": 4.53, "c": 5.47}, "sites": [["Ti", "2a", 0, 0, 0], ["Ti", "2c", "1/3", "2/3", 0.25], ["Ga", "2d", "1/3", "2/3", 0.75]], "relaxed_in": "PBE", "starting_structure": "a measured one from the Crystallography Open Database", "before_relaxation": {"space_group": "P6_3/mmc", "cell": {"a": 4.51, "c": 5.5}, "sites": [["Ti", "2a", 0, 0, 0], ["Ti", "2c", "1/3", "2/3", 0.25], ["Ga", "2d", "1/3", "2/3", 0.75]]}}, "values": {"volume_Å3_per_atom": 16.2, "density_g_per_cm3": 5.65, "formation_energy_eV_per_atom": -0.402, "band_gap_eV": 0.0, "magnetic_order": "none"}, "measured": ["Measured at an unlisted temperature: a = 4.510 Å and c = 5.500 Å (Poroshkovaya Metallurgiya, page 90, 1983; COD 1522382). The relaxed volume is 0.3% larger."], "notes_on_the_results": {"notes": ["Relaxed Ti₂Ga: space group P6_3/mmc, 6 atoms in the primitive cell, 16.20 Å³ per atom, 5.65 g/cm³", "Neighbours: Ti1 has 8 Ti (2 at 2.73 and 6 at 2.95 Å) and 6 Ga at 2.95 Å. Ti2 has 5 Ga (3 at 2.62 and 2 at 2.73 Å) and 6 Ti at 2.95 Å. Ga has 11 Ti (3 at 2.62, 2 at 2.73 and 6 at 2.95 Å). The shortest Ga–Ga distance is 3.78 Å.", "Formation energy: −0.402 eV per atom, from hcp Ti (space group P6_3/mmc) and α-Ga (space group Cmce).", "Magnetism: no moments. No lower state came from starting with parallel or opposed spins.", "Band gap (PBE): none, so it is a metal. The density of states at the Fermi level, averaged over about 0.1 eV, is 1.28 per eV per atom."]}, "run_times": {"this_calculation": ["PBE single point, 17 runs: from 3 s (6 atoms, 448 k-points, light settings) to 20 s (12 atoms, 256 k-points, spin-polarised, light settings) on 4 vCPUs (AMD EPYC), summing to 2.6 min.", "PBE relaxation (6 atoms, 448 k-points, 5 steps): 7 s on 4 vCPUs (AMD EPYC).", "PBE single point with band energies (6 atoms, 567 k-points, bands at 201 k-points): 16 s on 4 vCPUs (AMD EPYC).", "Together these used 12 vCPU-minutes."]}}